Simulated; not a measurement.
{"formula": "NaScAs2O7", "space_group": "C2", "property": "Pockels effect", "method": {"name": "r²SCAN perturbation theory for χ⁽²⁾, the Raman tensors, the Born charges and the vibrations at Γ, in a clamped cell at 0 K and at low optical frequency", "program": "The DFT code, with our own scripts for combining those by Veithen, Gonze and Ghosez's formula", "known_error": "The error of these figures isn't known, since our tests against measurement counted no such run."}, "notes": ["The remaining notes are on the crystal's structure and ground state.", "The gap in r²SCAN is typically 20 to 30% too narrow, by our tests."], "caution": "Some of these results are doubtful; see the notes after them.", "structure": {"cell": {"a": 6.959, "b": 8.74, "c": 4.828, "beta": 101.97}, "sites": [["Na", "2a", 0, 0, 0], ["Sc", "2a", 0, 0.3851, 0], ["As", "4c", 0.2143, 0.7162, 0.414], ["O", "2b", 0, 0.7925, 0.5], ["O", "4c", 0.123, 0.2051, 0.2807], ["O", "4c", 0.1685, 0.5476, 0.2535], ["O", "4c", 0.2384, 0.3531, 0.8039]], "relaxed_in": "r²SCAN", "starting_structure": "a calculated one from the Materials Project"}, "values": {"largest_r_pm_per_V": null, "largest_n3r_pm_per_V": null, "largest_n3r_over_the_permittivity_along_the_field_pm_per_V": null}, "ground_state": {"method": "r²SCAN", "program": "dft", "energy_above_hull_meV_per_atom": 0, "magnetic_order": "none"}, "notes_on_the_results": {"notes": ["This run failed a check, so its figures are only in these notes, as calculated, and aren't given as values. A polar vibration, at 26 cm⁻¹, is too near zero to tell whether the crystal would distort, since for such a vibration a real frequency under 28 cm⁻¹ can't be told from an imaginary one. That vibration's kinetic energy is 80% Na and 16% O. The polar vibrations' springs are so weak, above all that of the one at 26 cm⁻¹, that an error of 0.06 eV/Å² in the force constants could change the result by more than a quarter.", "The electrons' response keeps r²SCAN's own gap, which is about 4.6 eV on its k-mesh, though a mesh can miss the band edges. The cell is clamped, as above its acoustic resonances, so the part that a piezoelectric strain adds is left out.", "r in pm/V, with its electrons' and its ions' parts in brackets, and x along a, y along b and z normal to both: r₄₁ = −9.24 (−0.37, −8.87), r₄₃ = +8.72 (+0.29, +8.42), r₆₁ = −5.10 (−0.03, −5.07), r₆₃ = +3.46 (−0.36, +3.82), r₂₂ = −1.61 (−0.75, −0.86), r₃₂ = +1.16 (+0.29, +0.87), and the other independent entries are smaller.", "The largest coefficient for any polarisation of the light and direction of the field is 14.1 pm/V, for light polarised at θ = 51° from z and φ = 66° from x, and a field at θ = 48° from z and φ = −176° from x. The clamped permittivity along that field is 40.1.", "Of that coefficient, taken as positive, the electrons give +0.35 pm/V and the ions +13.8. The ions' largest part comes from the vibration at 26 cm⁻¹ (+13.3 pm/V, with its kinetic energy 80% on Na and 16% on O). With the force constants stiffer by an assumed error of 0.06 eV/Å², the largest r would be about 7.14 pm/V. With them as much softer, it could change far more.", "The electrons' refractive index n at low frequency is 1.756 for light polarised along b; 1.771 at θ = 27° from z and φ = 0° from x; 1.784 at θ = 63° from z and φ = 180° from x (x lies along a, and z is normal to a and b). A field E changes the refractive index n by −n³rE/2.", "The product n³r reaches 77.4 pm/V, for about the same light and field as r.", "The ratio of n³r to the clamped permittivity along the field reaches 2.81 pm/V, for light polarised at θ = 56° from z and φ = 63° from x, and a field at θ = 84° from z and φ = −117° from x. There n is 1.763, the clamped permittivity is 12.7, and r is 6.52 pm/V, of which the electrons give +0.57 pm/V and the ions +5.95. The ions' largest part comes from the vibration at 26 cm⁻¹ (+5.25 pm/V, with its kinetic energy 80% on Na and 16% on O). With the force constants stiffer by an assumed error of 0.06 eV/Å², the r in the largest n³r over the permittivity would be about 3.76 pm/V. With them as much softer, it could change far more."]}, "run_times": {"this_property": ["r²SCAN DFPT Raman tensors and χ⁽²⁾ with their ground state (11 atoms, 36 k-points, 80-point k-mesh for the density and further k-points of its own for the field's response): 41 s on 16 vCPUs (AMD EPYC).", "r²SCAN DFPT Γ-point phonons, permittivity and Born charges with their ground state (11 atoms, 75 k-points, further k-points of its own for the field's response): 15 s on 16 vCPUs (AMD EPYC).", "Together these used 15 vCPU-minutes."]}}